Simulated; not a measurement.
{"molecule": "Al(NEtMe)3", "what": "The cross section and rate for the ionisation of tris(ethylmethylamido)aluminium by electrons, with its polarisability, in the gas", "formula": "C9H24AlN3", "ligands": {"NEtMe": "ethylmethylamido"}, "about": "Each species is calculated as one molecule in vacuum, in its lowest form found. Molecules are chosen to fill series, and some have never been made.", "series": ["The ions of M(NEtMe)3, in the gas", "The ions of AlX3, in the gas", "The ions of AlH₃₋ₙ(NEtMe)ₙ, in the gas", "The ions of AlMe₃₋ₙ(NEtMe)ₙ, in the gas", "The ions of AlCl₃₋ₙ(NEtMe)ₙ, in the gas"], "method": {"structure": "The lowest form found of the neutral, a singlet, from starts that the learned potential OrbMol-v2 proposed. It was relaxed in ωB97X-D3(BJ), in PySCF.", "cross_section": "The binary-encounter-Bethe (BEB) model of Kim and Rudd (Phys. Rev. A 50, 3954), a formula with no fitted constant, on the binding and kinetic energies of Hartree–Fock orbitals from PySCF 2.15.1. Those are in def2-TZVP. The level with the largest share (92%) of the orbital that ωB97X-D3(BJ)'s ion lacks is moved to ωB97M-V's vertical ionisation energy, as is any that lies above that, and the others keep Hartree–Fock's energies, which are often too deep. The rates depend strongly on those levels, so they're rougher than the peak. It's the total over all the ions that a collision gives, but leaves out excitation followed by autoionisation. Orbitals of like energies are listed together. Atoms beyond Ne have that basis uncontracted, and SBKJC core potentials, after Huo and Kim (Chem. Phys. Lett. 319, 576). Ionisation from those cores is left out.", "on_G₀W₀'s_levels": "The same sum, on ωB97X-D3(BJ)'s orbitals in that basis, with their binding energies from PySCF's G₀W₀ (density-fitted, by analytic continuation), and with no level moved. Each estimates a band of the photoelectron spectrum, without spin–orbit coupling, though beyond about 20 eV a real band often breaks up into satellites. Levels that DFT puts deeper than 40 eV only keep DFT's energies, and are marked so. A level's make-up is Löwdin's, in the free atoms' orbitals.", "dipole_and_polarisability": "ωB97M-V without its VV10 term, in PySCF, with all electrons in x2c-TZVPPall and diffuse functions. The polarisability is the electronic part alone, from the dipole in small static fields."}, "checks_against_measurements": ["On 13 measured peak cross sections of main-group molecules (etchants, CO2 and halides of Si, Ga, Ge and Sn), BEB on Hartree–Fock's levels is off by a mean of 1.54 Å² (20.6%), and it misses the limits that were set beforehand (20% in values, 50% in their differences, and 85% of those with the right sign). Its mean signed error is -9.8%, and its largest is 3.71 Å². Its differences between related molecules are 38% off, and 10 of the 11 that are clearly not zero have the right sign. On those 13, BEB on G₀W₀'s levels is off by 22.7%, and misses the limits too. On 7 more (alcohols, oxides of nitrogen and C2H2), which are too few to judge, the two are off by 12.5% and 20.6%, or 16.1% and 19.5% with a rough value for SiMe4.", "The rates, and the cross sections away from the peak, aren't checked.", "On 240 measured photoelectron bands up to 20 eV, of 50 small closed-shell molecules with no metal (matched in order), G₀W₀ is off by a mean of 0.24 eV (1.6%) and at most 1.0 eV, which passes the limit of 3% that was set beforehand. On 58 measured first bands of closed shells, many with heavy atoms, G₀W₀ is off by a mean of 0.15 eV (1.3%) and at most 0.5 eV, which passes the limit of 3% that was set beforehand. Radicals' aren't checked.", "On 16 measured polarisabilities (of hydrides, halides, three metallocenes and OsO4), ωB97M-V is off by a mean of 0.31 Å³ (3.6%), which passes the limit of 6% that was set beforehand, as do its trends. It had no case like this one, so this counts as unchecked."], "vertical_ionisation_energy_eV": {"ωB97M-V": 7.81, "PBE0-D3(BJ)": 7.34, "r²SCAN-D4": 7.02, "B2GP-PLYP-D3(BJ)": 7.79}, "Hartree–Fock_orbitals_[binding_eV,kinetic_eV,electrons]": [[9.1, 41.6, 4, "moved to the ionisation energy"], [9.6, 38.0, 2], [12.1, 38.2, 4], [12.6, 31.5, 2], [13.0, 33.1, 4], [13.3, 33.6, 2], [13.7, 31.1, 6], [14.5, 28.5, 6], [14.9, 31.3, 4], [15.3, 30.6, 2], [15.7, 30.2, 6], [16.7, 28.2, 6], [17.3, 26.6, 4], [18.2, 26.0, 2], [21.4, 36.6, 6], [24.3, 36.8, 6], [27.0, 37.1, 6], [31.9, 45.5, 6], [305.6, 436.0, 18], [422.1, 601.9, 6]], "BEB_cross_section_Å²": {"8 eV": 0.0743, "10 eV": 0.952, "12 eV": 1.98, "15 eV": 4.62, "20 eV": 11.8, "30 eV": 22.7, "50 eV": 32.0, "70 eV": 34.0, "100 eV": 33.2, "200 eV": 26.3, "500 eV": 15.4, "1000 eV": 9.3}, "its_peak": {"eV": 74, "Å²": 34.1}, "BEB_rate_coefficient_for_Maxwellian_electrons_m³_per_s": {"kT = 2 eV": {"value": 1.2e-15, "with_the_methods'_highest_and_lowest_ionisation_energies": [1.2e-15, 1.8e-15]}, "kT = 3 eV": {"value": 7.7e-15, "with_the_methods'_highest_and_lowest_ionisation_energies": [7.7e-15, 9.9e-15]}, "kT = 5 eV": {"value": 4.5e-14, "with_the_methods'_highest_and_lowest_ionisation_energies": [4.5e-14, 5.2e-14]}, "kT = 10 eV": {"value": 2.3e-13, "with_the_methods'_highest_and_lowest_ionisation_energies": [2.3e-13, 2.5e-13]}}, "on_G₀W₀'s_levels": {"G₀W₀_levels_[binding_eV,kinetic_eV,electrons,make-up]": [[8.1, 42.8, 4, "75% N 2p"], [8.7, 38.0, 2, "61% N 2p"], [11.2, 39.6, 4, "38% N 2p, 29% C 2p"], [11.9, 32.0, 2, "46% C 2p, 40% H 1s"], [12.3, 33.5, 4, "48% C 2p, 38% H 1s"], [12.5, 34.0, 2, "46% C 2p, 31% H 1s"], [12.9, 31.8, 6, "60% C 2p, 30% H 1s"], [13.7, 30.0, 8, "58% C 2p, 33% H 1s"], [13.9, 31.5, 2, "55% C 2p, 25% H 1s"], [14.3, 30.4, 2, "49% C 2p, 24% H 1s"], [14.6, 30.9, 6, "56% C 2p, 22% H 1s"], [15.4, 29.1, 6, "55% C 2p, 22% H 1s"], [16.0, 26.9, 4, "52% C 2p, 22% H 1s"], [16.7, 26.2, 2, "45% C 2p, 26% N 2p"], [19.2, 37.6, 6, "31% H 1s, 25% C 2p"], [21.5, 37.8, 6, "37% C 2s, 31% H 1s"], [23.6, 38.1, 6, "53% C 2s, 27% H 1s"], [27.1, 46.0, 6, "41% N 2s, 29% C 2s"], [279.6, 435.5, 18, "99% C 1s", "DFT's"], [391.1, 601.4, 6, "100% N 1s", "DFT's"]], "BEB_cross_section_Å²": {"10 eV": 0.931, "12 eV": 2.13, "15 eV": 5.83, "20 eV": 14.3, "30 eV": 26.5, "50 eV": 36.2, "70 eV": 38.1, "100 eV": 36.8, "200 eV": 28.9, "500 eV": 16.8, "1000 eV": 10.1}, "its_peak": {"eV": 72, "Å²": 38.1}, "BEB_rate_coefficient_for_Maxwellian_electrons_m³_per_s": {"kT = 2 eV": 1.3e-15, "kT = 3 eV": 9e-15, "kT = 5 eV": 5.4e-14, "kT = 10 eV": 2.7e-13}, "agreement": "Its first level, at 8.09 eV, is 4% above ωB97M-V's vertical ionisation energy. Its peak is 12% above that on Hartree–Fock's levels, and its rate at kT = 3 eV is 16% above theirs."}, "in_ωB97M-V": {"dipole_moment_D": 0.05, "mean_polarisability_Å³": 24.5}, "atoms_in_ωB97X-D3(BJ)_Å": "Al 0.000 0.000 0.000; C -3.614 -1.355 0.355; C -2.729 -0.550 -0.600; N -1.341 -0.983 -0.637; C -1.144 -2.291 -1.233; H -4.642 -0.957 0.363; H -3.217 -1.307 1.382; H -3.672 -2.415 0.064; H -2.758 0.509 -0.296; H -3.166 -0.591 -1.620; H -0.069 -2.509 -1.336; H -1.590 -2.343 -2.246; H -1.586 -3.114 -0.638; C 3.302 0.069 2.127; C 2.748 -0.219 0.729; N 1.418 -0.808 0.709; C 1.362 -2.158 1.239; H 3.427 -0.853 2.715; H 4.289 0.555 2.061; H 2.626 0.735 2.687; H 2.720 0.723 0.156; H 3.459 -0.881 0.193; H 2.050 -2.840 0.700; H 0.345 -2.566 1.142; H 1.628 -2.207 2.312; C 1.655 3.557 0.284; C 0.572 2.651 0.874; N -0.083 1.776 -0.087; C -0.889 2.475 -1.070; H 2.432 2.962 -0.221; H 2.137 4.152 1.077; H 1.241 4.264 -0.452; H 1.021 2.027 1.663; H -0.186 3.284 1.380; H -0.290 3.139 -1.720; H -1.669 3.102 -0.591; H -1.398 1.755 -1.729", "run_times": ["ωB97X-D3(BJ) relaxations of a neutral species, with its vibrations, and its single points in four functionals and with spin–orbit coupling, and its ions at that structure, its Hartree–Fock orbitals and its dipole in small fields, in PySCF (37 atoms): 2,313 s on 16 vCPUs (AMD EPYC).", "ωB97X-D3(BJ) single points of a neutral and its cation, with the neutral's Hartree–Fock orbitals and G0W0 levels, in PySCF (37 atoms): 695 s on 16 vCPUs (AMD EPYC)."]}